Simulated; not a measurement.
{"formula": "C15H18BrNO3", "space_group": "P2_1", "property": "band gap", "method": {"name": "HSE06, without phonons or spin–orbit coupling, but for the values that name the coupling", "program": "dft", "known_error": ""}, "notes": ["Coordinates of k are in the reciprocal axes of the conventional cell."], "structure": {"cell": {"a": 7.289, "b": 6.233, "c": 15.733, "beta": 100.61}, "sites": [["C", "2a", 0.1008, -0.0027, 0.2417], ["C", "2a", 0.0782, 0.3913, 0.94], ["C", "2a", 0.1337, 0.8862, 0.0908], ["C", "2a", 0.1089, 0.5, 0.7884], ["C", "2a", 0.1821, 0.8327, 0.1871], ["C", "2a", 0.1631, 0.5499, 0.8847], ["C", "2a", 0.1787, 0.7708, 0.5903], ["C", "2a", 0.1929, 0.7312, 0.5047], ["C", "2a", 0.2221, 0.6658, 0.7473], ["C", "2a", 0.2395, 0.6211, 0.6553], ["C", "2a", 0.2697, 0.5383, 0.4847], ["C", "2a", 0.3156, 0.4282, 0.6326], ["C", "2a", 0.3312, 0.3853, 0.5476], ["C", "2a", 0.3748, 0.5598, 0.897], ["C", "2a", 0.4099, 0.6696, 0.8111], ["H", "2a", 0.138, 0.9586, 0.3106], ["H", "2a", 0.1246, 0.6745, 0.1975], ["H", "2a", 0.1145, 0.4335, 1.0085], ["H", "2a", 0.119, 0.9215, 0.6065], ["H", "2a", 0.1125, 0.7123, 0.8957], ["H", "2a", 0.157, 0.157, 0.2326], ["H", "2a", 0.136, 0.2311, 0.9328], ["H", "2a", 0.1447, 0.8491, 0.455], ["H", "2a", 0.1918, 0.0439, 0.0795], ["H", "2a", 0.1625, 0.3391, 0.7778], ["H", "2a", 0.1985, 0.7696, 0.0538], ["H", "2a", 0.1556, 0.8223, 0.7507], ["H", "2a", 0.333, 0.8166, 0.208], ["H", "2a", 0.3644, 0.3082, 0.6817], ["H", "2a", 0.3903, 0.2354, 0.5307], ["H", "2a", 0.432, 0.3976, 0.897], ["H", "2a", 0.4709, 0.0692, 0.9881], ["H", "2a", 0.5227, 0.5924, 0.7862], ["O", "2a", 0.3507, 0.4159, 0.1539], ["O", "2a", 0.369, 0.0289, 0.8466], ["O", "2a", 0.4628, 0.6718, 0.9714], ["N", "2a", 0.4809, 0.8895, 0.8343], ["Br", "2a", 0.2914, 0.4799, 0.3682]], "relaxed_in": "r²SCAN+rVV10", "starting_structure": "a measured one from the Crystallography Open Database"}, "values": {"band_gap_eV": 3.83, "gap_type": "indirect", "valence_top_at": "Γ", "conduction_bottom_at": "zone-boundary point k = (0.5, 0.5, −0.5)", "least_direct_gap_eV": 3.87, "least_direct_gap_at": "Γ", "band_gap_with_spin_orbit_eV": 3.82}, "ground_state": {"method": "r²SCAN+rVV10", "program": "dft", "energy_above_hull_meV_per_atom": 267, "band_gap_eV": 2.86, "magnetic_order": "none"}, "notes_on_the_results": {"notes": ["The gap with spin–orbit coupling is HSE06's, less the 0.01 eV that the coupling takes from the gap in r²SCAN on this structure.", "The remaining notes are on the crystal's structure and ground state.", "Its volume ends 6% smaller than in the measured structure from which it began. The calculation leaves out thermal and zero-point expansion."]}, "run_times": {"this_property": ["HSE06 single point with band energies (76 atoms, 18 k-points, bands at 6 k-points): 70 s on 32 vCPUs (Intel Xeon).", "r²SCAN single point, 2 runs (76 atoms): 8 s (18 k-points) and 39 s (60 k-points) on 16 vCPUs.", "r²SCAN single point with band energies, 2 runs (76 atoms, 18 k-points): 22 s (bands at 26 k-points) and 30 s (bands at 41 k-points) on 16 vCPUs.", "r²SCAN+SOC single point with band energies (76 atoms, 18 k-points, with a search for the band edges over many further k-points): 6.9 min on 16 vCPUs (Intel Xeon).", "Together these used 2.9 vCPU-hours.", "Of these, the runs added for a study of the band edges with spin–orbit coupling (methods run: r²SCAN, r²SCAN+SOC) used 2.3 vCPU-hours.", "A calculation may also rest on runs that weren't added for it."]}}